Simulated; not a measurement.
{"formula": "PtAuGa2", "space_group": "Pmc2_1", "property": "relaxed structure and formation energy", "method": {"name": "r²SCAN", "program": "dft", "known_error": "On alloys and other crystals with few anions or none in our tests, it missed measured formation enthalpies by 0.05 eV per atom and volumes by 1.5% on average. Its competing phases and elements may have used any of our builds. Put on one zero, their energies agreed within 0.13 meV per atom in nine of ten, but about one magnetic run in fifty ended in another state."}, "notes": ["A learned potential took the relaxation's first steps, and DFT finished it. No distortion of lower symmetry was looked for, except any that an order of spins or orbitals brings, so the crystal may be unstable against one.", "The values with spin–orbit coupling rest on a further run, with no atom moved. All the others leave it out.", "The hull is built from a list of measured and predicted phases of these elements, in the same method. Most of those were relaxed by a learned potential and then loosely by DFT, which in a few left the potential's cell as it was.", "In our tests the cohesive energies of 22 transition metals missed by 0.4 eV per atom on average, and a compound carries its elements' errors in proportion.", "The states at the Fermi level are averaged over about 0.1 eV.", "A label such as Ga1 counts that element's sites, in the structure's order.", "The formation energy is relative to fcc Pt, fcc Au and α-Ga."], "values": {"formation_energy_eV_per_atom": -0.481, "energy_above_hull_meV_per_atom": 0, "cohesive_energy_eV_per_atom": 4.18, "band_gap_eV": 0.0, "states_at_fermi_level_per_eV_per_atom": 0.29, "unenhanced_sommerfeld_coefficient_mJ_per_K2_per_mol_of_atoms": 0.68, "density_g_per_cm3": 13.19, "volume_Å3_per_atom": 16.73, "magnetic_order": "none", "formation_energy_with_spin_orbit_eV_per_atom": -0.474, "band_gap_with_spin_orbit_eV": 0.0, "states_at_fermi_level_with_spin_orbit_per_eV_per_atom": 0.26, "dimensions_of_bonding": 3, "is_polar": true, "nearest_neighbours_Å": {"Pt–Ga": 2.5, "Au–Ga": 2.6}, "neighbours": {"Pt": "6 Ga at 2.50 to 2.61 Å, 2 Pt at 3.03 Å and 2 Au at 3.03 Å", "Au": "6 Ga at 2.60 to 2.77 Å, 2 Au at 3.01 Å and 2 Pt at 3.03 Å", "Ga1": "2 Pt at 2.50 and 2.58 Å, 4 Au (2 at 2.61 and 2 at 2.73 Å) and 2 Ga at 2.92 Å", "Ga2": "4 Pt (2 at 2.54 and 2 at 2.61 Å), 2 Au at 2.60 and 2.77 Å and 2 Ga at 2.92 Å"}, "lowest_mixture_of_other_formulas": [{"formula": "PtGa2", "space_group": "Fm-3m", "share_of_atoms": 0.75, "formation_energy_eV_per_atom": -0.63, "structure_is_from": "the Materials Project"}, {"formula": "Au", "share_of_atoms": 0.25}], "energy_above_that_mixture_meV_per_atom": -8}, "structure": {"cell": {"a": 3.559, "b": 6.429, "c": 5.849}, "sites": [["Pt", "2a", 0, 0.0615, 0], ["Au", "2b", 0.5, 0.4434, 0.0085], ["Ga", "2a", 0, 0.3085, 0.331], ["Ga", "2b", 0.5, 0.1594, 0.6917]], "relaxed_in": "r²SCAN", "before_relaxation": {"source": "a guess, made by putting other elements into another crystal's structure, and relaxing or resizing it with learned potentials", "space_group": "Pmc2_1", "cell": {"a": 3.62, "b": 6.321, "c": 5.853}, "sites": [["Pt", "2a", 0, 0.0669, 0], ["Au", "2b", 0.5, 0.4429, 0.0088], ["Ga", "2a", 0, 0.314, 0.3352], ["Ga", "2b", 0.5, 0.1541, 0.6907]]}}, "notes_on_the_results": {"notes": ["Another structure of this formula, one from Alexandria in space group C2/m, lies 29 meV per atom above the crystal.", "The relaxed crystal is itself among the listed phases, one built by analogy with a form of Er₂PtAu.", "No lower state came from starting with parallel spins."]}, "run_times": {"relaxation_and_ground_state": ["The learned potential PET-MAD, first guess at the structure, which DFT may not use (8 atoms): 16 s on 4 vCPUs (AMD EPYC).", "r²SCAN single point, 5 runs (8 atoms): from 12 s (224 k-points, light settings) to 36 s (224 k-points, spin-polarised, light settings) on 4 vCPUs, summing to 1.8 min.", "r²SCAN relaxation (8 atoms, 300 k-points, 7 steps): 10 s on 16 vCPUs (AMD EPYC).", "r²SCAN single point with band energies (8 atoms, 320 k-points, bands at 282 k-points): 15 s on 16 vCPUs (AMD EPYC).", "r²SCAN single point with density of states (8 atoms, 160 k-points, 1,280-point k-mesh for the density of states): 11 s on 16 vCPUs (AMD EPYC).", "r²SCAN+SOC single point with density of states (8 atoms, 160 k-points, 1,280-point k-mesh for the density of states): 45 s on 16 vCPUs (AMD EPYC).", "Together these used 30 vCPU-minutes."]}}